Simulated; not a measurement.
{"formula": "VCoRhGa", "space_group": "F-43m", "property": "magnetic ground state among collinear orders", "method": {"name": "r²SCAN", "program": "dft", "known_error": "On metals of V to Ni other than oxides and halides in our tests, it told rightly whether a magnet has a net moment or is an antiferromagnet in 82 of 96, made strong magnets' net moments 14% too large on average, and gave moments to 13 of 22 that have no magnetic order. Its competing phases and elements may have used any of our builds. Put on one zero, their energies agreed within 0.13 meV per atom in nine of ten, but about one magnetic run in fifty ended in another state."}, "notes": ["The moments are spins alone, and a site's is that within a sphere whose radius is about 0.4 of its atom's shortest bond.", "The polarisation is averaged over about 0.1 eV.", "r²SCAN puts the magnetic metals Cr, Fe and Co too low in energy beside many of their compounds, so one that has been made can seem unstable, most of all where that element is among its competing phases.", "In our tests r²SCAN made most magnetic metals' net moments too large, a few by over half. A weak moment can be several times too large, and even a large one may not be real."], "caution": "Some of these results are doubtful; see the notes after them.", "structure": {"cell": {"a": 5.903}, "sites": [["V", "4a", 0, 0, 0], ["Co", "4c", 0.25, 0.25, 0.25], ["Rh", "4d", 0.75, 0.75, 0.75], ["Ga", "4b", 0.5, 0.5, 0.5]], "relaxed_in": "r²SCAN", "starting_structure": "a calculated one from the Open Quantum Materials Database"}, "values": {"magnetic_order": "ferromagnetic", "kind_of_order_is_decided_in_this_method": true, "net_moment_μB_per_formula_unit": 2.0, "magnetisation_T": 0.45, "site_moments_μB": {"V": 0.42, "Co": 1.57, "Rh": 0.13}, "spin_polarisation_at_fermi_level_percent": 99, "whole_band_gap_of_the_insulating_spin_eV": 0.42, "list_of_orders": [{"order": "parallel spins", "energy_meV_per_magnetic_atom": 0}, {"order": "spins opposed in 1/4 of the Co–Co pairs at 4.17 Å and half at 5.90 Å", "energy_meV_per_magnetic_atom": 31}, {"order": "spins opposed in 2/3 of the Co–Co pairs at 4.17 Å and 1/3 at 5.90 Å", "energy_meV_per_magnetic_atom": 47}, {"order": "spins opposed in 2/3 of the Co–Co pairs at 4.17 Å and none at 5.90 Å", "energy_meV_per_magnetic_atom": 48}]}, "ground_state": {"method": "r²SCAN", "program": "dft", "energy_above_hull_meV_per_atom": 12}, "notes_on_the_results": {"notes": ["By their coarse meshes of k-points, the list's energies can be several meV off.", "This is the lowest state found from seven collinear starts. The list's distances and energies, per Co, are from rougher runs with fewer k-points, on the structure relaxed from parallel spins. With the two compared states relaxed and with the full k-points, the best other state of short period (spins opposed in 2/3 of the pairs at 4.17 Å and none at 5.90 Å) lies 48 meV per Co higher. An order that turns over less often, as with two layers up and two down, or unevenly, as with one spin in four, lies closer to parallel spins, at +29 meV per Co with the full k-points, but isn't counted as the best other state. The list leaves out further states, from +58 up.", "It is a half-metal, with its gap in the minority spin."]}}